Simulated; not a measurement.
{"formula": "Pd3Pt4Au2", "space_group": "P3m1", "property": "orbital make-up of the electronic states", "method": {"name": "r²SCAN, with Löwdin's projections of the states", "program": "our DFT code", "known_error": "In our tests on 61 crystals, our DFT code and VASP agreed within 0.05 eV on a centre and 1 point on a share nine times in ten, but another choice of orbitals often changes a share by 10 to 60% of itself, and typically moves a centre by 0.1 eV, or by 0.3 for an early metal's d and 0.7 for a metal's p."}, "notes": ["Our DFT code projects the states on free atoms' orbitals, made orthogonal by Löwdin's method, and our own script averages over energy, so counts and shares are approximate.", "A shell's centre is the mean energy of the middle 80% of its filled states, over all its element's atoms, and its marks are the means around their 10% and 90% points. Its count includes its share of the bonds, so a formally empty shell has one too.", "Energies are from the Fermi level, and states are counted down to −12 eV. A shell may have gaps between its marks, so its centre is a mean and needn't be a level. Weight in a distant band can pull a mark far out, and the centre too.", "Densities of states are of both spins, and are converged to about 5%, except beside narrow peaks and in dips. Those at the Fermi level are averaged over about 0.1 eV, so beside a steep edge they take in its tail.", "The rest of the states lies in shells that aren't named, such as most elements' outer s, or in no orbital, as between the atoms. Most metals' empty p shells aren't projected on, so their neighbours' counts and shares take in part of that weight.", "These states are calculated without spin–orbit coupling, which would split Au 5d and Pt 5d."], "caution": "The crystal's structure or ground state is in some doubt; see the notes after the results.", "structure": {"cell": {"a": 2.757, "c": 21.663}, "sites": [["Pd", "1a", 0, 0, 0], ["Pd", "1a", 0, 0, 0.3442], ["Pd", "1b", "1/3", "2/3", 0.6676], ["Pt", "1a", 0, 0, 0.5605], ["Pt", "1a", 0, 0, 0.7754], ["Pt", "1b", "1/3", "2/3", 0.2369], ["Pt", "1b", "1/3", "2/3", 0.4514], ["Au", "1b", "1/3", "2/3", 0.1106], ["Au", "1b", "1/3", "2/3", 0.8895]], "relaxed_in": "r²SCAN", "starting_structure": "a calculated one from the Alexandria database"}, "values": {"filled_shells": {"Pd 4d": {"electrons_per_atom": 9.3, "centre_eV": -2.46, "lower_mark_eV": -4.8, "upper_mark_eV": -0.5}, "Pt 5d": {"electrons_per_atom": 8.9, "centre_eV": -3.05, "lower_mark_eV": -5.6, "upper_mark_eV": -0.5}, "Au 5d": {"electrons_per_atom": 9.7, "centre_eV": -4.15, "lower_mark_eV": -6.2, "upper_mark_eV": -1.6}}, "states_at_the_fermi_level_per_eV_per_atom": 1.17, "mean_states_per_eV_per_atom_in_ranges_from_the_fermi_level": {"−1.5 to 0 eV": 1.52, "−0.3 to 0 eV": 1.51, "0 to 0.3 eV": 0.95, "0 to 1.5 eV": 0.45}, "shares_at_the_fermi_level_percent": {"Pt 5d": 52, "Pd 4d": 37, "Au 5d": 3, "the rest": 8}, "states_at_the_fermi_level_per_eV_per_atom_of_its_element": {"Pd 4d": 1.31, "Pt 5d": 1.35, "Au 5d": 0.17}}, "ground_state": {"method": "r²SCAN", "program": "our DFT code", "energy_above_hull_meV_per_atom": 98, "magnetic_order": "ferromagnetic", "kind_of_order_is_decided_in_this_method": false}, "notes_on_the_results": {"notes": ["Within 1.5 eV of the Fermi level the density of states, per eV and atom and averaged over about 0.1 eV, is highest (1.75) at −0.75 eV. Within 1.5 eV of the Fermi level it is lowest (0.27) at the upper end of that range.", "The remaining notes are on the crystal's structure and ground state.", "The magnetic order is undecided, since the lowest states are too close to rank with confidence. DFT often gives a metal weak moments that the real one lacks, so this one's may not be real.", "Spin–orbit coupling takes the ground state's largest spin moment from 0.38 to 0.26 μB."]}, "run_times": {"this_property": ["Our DFT code, r²SCAN single point with density of states, 2 runs (9 atoms, 2,187-point k-mesh for the density of states, spin-polarised): 68 s (675 k-points) and 74 s (1,452 k-points) on 16 vCPUs (AMD EPYC)."]}}